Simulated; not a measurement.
{"formula": "Ce12Re5C15", "space_group": "P-62m", "property": "Bader charges", "method": {"name": "r²SCAN, with Bader's analysis of the density", "program": "our DFT code", "known_error": "In our tests on over 100 crystals, our DFT code's and VASP's mean charges of an element differed by 0.01 e in the median, and by about 0.3 e at most, in perchlorates, where our DFT code's match a calculation with all the electrons."}, "notes": ["Sites are numbered by element in the order of the structure's list, and are given only where an element's atoms differ by 0.05 e or more.", "A Bader charge is not an oxidation state: in a salt it's usually smaller, and in an alloy it also counts how the atoms share the space.", "Our own script averages the atoms' charges, and gives any maximum of the density on a bond between two like atoms of a non-metal or metalloid to those atoms.", "Electrons between the atoms, as in an electride, count as an atom's unless the density has a maximum there.", "The values leave out spin–orbit coupling.", "The remaining notes are on the crystal's structure and ground state.", "r²SCAN leaves the 4f electron of trivalent Ce at the Fermi level, which can make an insulator a metal. A partly filled 4f shell has several states in r²SCAN, and a calculation can end in one that is up to 0.1 eV per atom above the lowest.", "r²SCAN can give a metal moments that are too large, or that the real one lacks, and can choose the wrong order."], "caution": "The crystal's structure or ground state is in some doubt; see the notes after the results.", "values": {"mean_charges_e": {"Ce": 1.62, "Re": 0.27, "C": -1.39}, "charges_of_unlike_sites_e": {"Ce1": 1.6, "Ce2": 1.72, "Ce3": 1.58, "Re1": 0.35, "Re2": 0.22, "C1": -1.59, "C2": -1.02, "C3": -1.11, "C4": -1.6}, "mean_basin_volumes_Å3": {"Ce": 19.6, "Re": 20.7, "C": 13.7}}, "structure": {"cell": {"a": 10.914, "c": 5.286}, "sites": [["Ce", "3f", 0.2077, 0, 0], ["Ce", "3f", 0.5791, 0, 0], ["Ce", "6k", 0.1872, 0.4606, 0.5], ["Re", "2c", "1/3", "2/3", 0], ["Re", "3g", 0.8502, 0, 0.5], ["C", "3g", 0.2123, 0, 0.5], ["C", "3g", 0.55, 0, 0.5], ["C", "3g", 0.6739, 0, 0.5], ["C", "6j", 0.1862, 0.4716, 0]], "relaxed_in": "r²SCAN", "starting_structure": "a calculated one from the Materials Project"}, "ground_state": {"method": "r²SCAN", "program": "our DFT code", "energy_above_hull_meV_per_atom": 0, "magnetic_order": "ferromagnetic", "kind_of_order_is_decided_in_this_method": false}, "notes_on_the_results": {"notes": ["The remaining notes are on the crystal's structure and ground state.", "The magnetic order is undecided, since the lowest states are too close to rank with confidence.", "Spin–orbit coupling takes the ground state's density of states at the Fermi level from 0.68 to 0.87 per eV per atom. So large a change may come from a sharp peak, and is then unreliable."]}, "run_times": {"this_property": ["Our DFT code, r²SCAN single point with Bader charges (32 atoms, 250 k-points, spin-polarised): 19 min on 16 vCPUs (AMD EPYC)."]}}